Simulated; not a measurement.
{"formula": "C15H13ClN2O2S", "space_group": "P-1", "property": "relaxed structure and formation energy", "method": {"name": "r²SCAN+rVV10", "program": "dft", "known_error": "On molecular and organic crystals with hydrogen in our tests, none with a Hubbard U, it put 14 formation energies 0.1 eV per atom below their measured enthalpies, and made volumes 5% too small, on average. Its competing phases and elements may have used any of our builds. Put on one zero, their energies agreed within 0.13 meV per atom in nine of ten, but about one magnetic run in fifty ended in another state."}, "notes": ["The hull is built from a list of measured and predicted phases of these elements, in the same method. Most of those were relaxed by a learned potential and then loosely by DFT, which in a few left the potential's cell as it was.", "The formation energy leaves out zero-point energy, which matters with so much hydrogen, and in our tests those of compounds rich in N–H bonds lay 0.06 to 0.19 eV per atom below their measured enthalpies.", "The cohesive energy is relative to free atoms, and not to free molecules.", "An organic compound can lie far above the hull and still keep, since its bonds change only over high barriers.", "The groups are judged by their atoms' distances, and leave out bonds to metals.", "A label such as C1 counts that element's sites, in the structure's order.", "The formation energy is relative to graphite, H₂ molecules, O₂ molecules, N₂ molecules, orthorhombic S₈ and Cl₂ molecules.", "Our list of phases has no other structure of this formula, so none was compared.", "In a crystal of molecules, the gap in r²SCAN+rVV10 was typically 35 to 45% narrower than by G₀W₀ in our tests."], "values": {"formation_energy_eV_per_atom": -0.135, "energy_above_hull_meV_per_atom": 250, "cohesive_energy_eV_per_atom": 5.01, "band_gap_eV": 2.35, "gap_is_direct": false, "least_direct_gap_eV": 2.5, "density_g_per_cm3": 1.55, "volume_Å3_per_atom": 10.12, "magnetic_order": "none", "covalent_groups_of_non_metals_per_formula_unit": {"C15H13ClN2O2S": 1}, "dimensions_of_bonding": 0, "is_polar": false, "nearest_neighbours_Å": {"H–N": 1.02, "C–H": 1.08, "C–O": 1.23, "C–N": 1.34, "C–C": 1.38, "C–S": 1.68, "C–Cl": 1.73}, "neighbours": {"C1, C2, C3, C4, C8, C9, C10 and C13": "1 H at 1.08 to 1.09 Å and 2 C at 1.38 to 1.40 Å (C–C–C 119 to 121°)", "C5": "2 C at 1.40 Å and 1 N at 1.41 Å", "C6": "2 C at 1.39 and 1.40 Å (121° apart) and 1 Cl at 1.73 Å", "C7": "3 C (2 at 1.40 and 1 at 1.49 Å)", "C11": "1 O at 1.36 Å and 2 C at 1.39 Å", "C12": "3 H (2 at 1.09 and 1 at 1.10 Å) and 1 O at 1.42 Å", "C14": "1 O at 1.23 Å, 1 N at 1.38 Å and 1 C at 1.49 Å", "C15": "2 N at 1.34 and 1.39 Å (115° apart) and 1 S at 1.68 Å", "H1, H2, H3, H4, H5, H6, H7, H8, H9, H10 and H13": "1 C at 1.08 to 1.10 Å", "H11": "1 N at 1.02 Å, facing 1 S at 2.43 Å (N–H···S 157°)", "H12": "1 N at 1.03 Å, facing 1 O at 1.76 Å (N–H···O 140°)", "O1": "2 C at 1.36 and 1.42 Å (117° apart)", "O2": "1 C at 1.23 Å", "N1 and N2": "1 H at 1.02 to 1.03 Å and 2 C at 1.34 to 1.41 Å (C–N–C 128 to 131°)", "S": "1 C at 1.68 Å", "Cl": "1 C at 1.73 Å"}, "lowest_mixture_of_other_formulas": [{"formula": "C", "share_of_atoms": 0.434}, {"formula": "H2O", "space_group": "R-3", "share_of_atoms": 0.176, "formation_energy_eV_per_atom": -1.067, "structure_is_from": "the Materials Project"}, {"formula": "NH4Cl", "space_group": "P-43m", "share_of_atoms": 0.176, "formation_energy_eV_per_atom": -0.706, "structure_is_from": "the Materials Project"}, {"formula": "(NH4)2S", "space_group": "Fm-3m", "share_of_atoms": 0.121, "formation_energy_eV_per_atom": -0.377, "structure_is_from": "OQMD"}, {"formula": "(NH4)2S5", "space_group": "P2_1/c", "share_of_atoms": 0.055, "formation_energy_eV_per_atom": -0.3, "structure_is_from": "the Materials Project"}, {"formula": "CH4", "space_group": "I-43m", "share_of_atoms": 0.037, "formation_energy_eV_per_atom": -0.258, "structure_is_from": "the Materials Project"}], "energy_above_that_mixture_meV_per_atom": 250}, "structure": {"cell": {"a": 6.081, "b": 9.97, "c": 11.435, "alpha": 93.91, "beta": 93.88, "gamma": 93.91}, "sites": [["C", "2i", 0.0003, 0.3663, 0.3024], ["C", "2i", 0.001, 0.6531, 0.095], ["C", "2i", 0.0222, 0.7863, 0.2815], ["C", "2i", 0.0585, 0.8861, 0.8179], ["C", "2i", 0.0874, 0.3122, 0.7986], ["C", "2i", 0.1236, 0.2, 0.1644], ["C", "2i", 0.1565, 0.3284, 0.2242], ["C", "2i", 0.1807, 0.7197, 0.6788], ["C", "2i", 0.2041, 0.7128, 0.0706], ["C", "2i", 0.2104, 0.8461, 0.7394], ["C", "2i", 0.2246, 0.8461, 0.2544], ["C", "2i", 0.2447, 0.9888, 0.4296], ["C", "2i", 0.318, 0.8081, 0.1502], ["C", "2i", 0.3467, 0.4242, 0.205], ["C", "2i", 0.3877, 0.405, 0.6821], ["H", "2i", 0.0198, 0.4657, 0.3484], ["H", "2i", 0.0503, 0.1862, 0.6378], ["H", "2i", 0.0921, 0.419, 0.9679], ["H", "2i", 0.0786, 0.9844, 0.8653], ["H", "2i", 0.0845, 0.0281, 0.4081], ["H", "2i", 0.2246, 0.9068, 0.4879], ["H", "2i", 0.2762, 0.6839, -0.0108], ["H", "2i", 0.2967, 0.6883, 0.6161], ["H", "2i", 0.3515, 0.9145, 0.7258], ["H", "2i", 0.3561, 0.0698, 0.4729], ["H", "2i", 0.3705, 0.4806, 0.3828], ["H", "2i", 0.3649, 0.4378, 0.8533], ["H", "2i", 0.4776, 0.8549, 0.1334], ["O", "2i", 0.3418, 0.9443, 0.3256], ["O", "2i", 0.4256, 0.4325, 0.1096], ["N", "2i", 0.2894, 0.3823, 0.7807], ["N", "2i", 0.4265, 0.5045, 0.304], ["S", "2i", 0.3069, 0.341, 0.5452], ["Cl", "2i", 0.3107, 0.1398, 0.0699]], "relaxed_in": "r²SCAN+rVV10", "before_relaxation": {"source": "a measured one from the Crystallography Open Database", "space_group": "P-1", "cell": {"a": 6.276, "b": 10.202, "c": 11.411, "alpha": 94.54, "beta": 93.31, "gamma": 96.92}, "sites": [["C", "2i", 0.0004, 0.3715, 0.2988], ["C", "2i", 0.0068, 0.6546, 0.0957], ["C", "2i", 0.0238, 0.7924, 0.2799], ["C", "2i", 0.0642, 0.8813, 0.817], ["C", "2i", 0.0829, 0.3081, 0.8], ["C", "2i", 0.1177, 0.2048, 0.1651], ["C", "2i", 0.153, 0.3327, 0.2227], ["C", "2i", 0.1816, 0.7149, 0.683], ["C", "2i", 0.2092, 0.715, 0.0725], ["C", "2i", 0.2135, 0.8411, 0.7412], ["C", "2i", 0.2262, 0.8515, 0.2547], ["C", "2i", 0.2488, 0.9991, 0.4295], ["C", "2i", 0.3209, 0.8122, 0.1523], ["C", "2i", 0.3458, 0.4286, 0.2029], ["C", "2i", 0.3774, 0.406, 0.6831], ["H", "2i", 0.0213, 0.458, 0.3386], ["H", "2i", 0.0399, 0.1801, 0.6503], ["H", "2i", 0.0697, 0.4116, 0.9595], ["H", "2i", 0.0863, 0.9678, 0.8566], ["H", "2i", 0.1138, 0.0322, 0.4063], ["H", "2i", 0.2194, 0.9268, 0.4803], ["H", "2i", 0.2712, 0.6893, 0.0016], ["H", "2i", 0.2837, 0.6875, 0.6309], ["H", "2i", 0.3379, 0.9001, 0.7292], ["H", "2i", 0.3473, 0.071, 0.4726], ["H", "2i", 0.3636, 0.4948, 0.368], ["H", "2i", 0.366, 0.4085, 0.8479], ["H", "2i", 0.4605, 0.8518, 0.1373], ["O", "2i", 0.345, 0.9512, 0.3267], ["O", "2i", 0.417, 0.4394, 0.1063], ["N", "2i", 0.2873, 0.3786, 0.7828], ["N", "2i", 0.4343, 0.5043, 0.3042], ["S", "2i", 0.2851, 0.3488, 0.5456], ["Cl", "2i", 0.3018, 0.1459, 0.0726]]}}, "measured": ["Measured at 123 K: a = 6.276 Å, b = 10.202 Å, c = 11.411 Å, α = 94.54°, β = 93.31° and γ = 96.92° (Rauf et al., Acta Crystallographica E, 2013; COD 2237198). The relaxed volume is 4.6% smaller. In the measured cell, the relaxed fractional coordinates put every atom but H within 0.17 Å of its measured place, and every H within 0.31 Å. A measured place of H is often rough, above all where it was found with X-rays, which hardly see H and put it too near the atom that it is bonded to."], "notes_on_the_results": {"notes": ["DFT reaches this structure both by itself and after a learned potential has taken the relaxation's first steps. No distortion of lower symmetry was looked for, except any that an order of spins or orbitals brings, so the crystal may be unstable against one.", "The strongest bonds, judged by their lengths, form separate C₁₅H₁₃O₂N₂SCl groups, and the shortest contact between those is H–H at 2.15 Å. Between atoms other than H it is O–O at 3.08 Å.", "No moments survive from a start with parallel spins.", "The band gap is indirect, from Γ to the zone-boundary point k = (0.5, 0, −0.5). The least direct gap lies at the zone-boundary point k = (0, 0.5, 0). Here k is in the reciprocal axes of the conventional cell."]}, "run_times": {"relaxation_and_ground_state": ["The learned potential PET-MAD, first guess at the structure, which DFT may not use (68 atoms): 40 s on 4 vCPUs (Intel Xeon).", "r²SCAN+rVV10 single point, 2 runs (68 atoms, spin-polarised): 10 s (12 k-points) and 12 s (16 k-points) on 16 vCPUs (AMD EPYC).", "r²SCAN+rVV10 relaxation, 4 runs (68 atoms): from 10 s (16 k-points, 2 steps) to 43 s (12 k-points, 13 steps) on 16 vCPUs, summing to 1.9 min.", "r²SCAN+rVV10 single point with band energies, 2 runs (68 atoms, 16 k-points): 14 s (bands at 38 k-points) and 40 s (bands at 86 k-points) on 16 vCPUs.", "Together these used 53 vCPU-minutes."]}}